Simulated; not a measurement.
{"formula": "Tb4GaSbS9", "space_group": "Aea2", "property": "relaxed structure and ground state", "method": {"name": "RPBE", "program": "our DFT code", "in_general": "The crystal is relaxed with density functional theory in our DFT code, a plane-wave PAW code, using RPBE, a GGA functional, with spin. DFT starts from a learned potential's guess (PET-MAD or PET-OMat) where that lies near the starting structure, and from the starting structure too where the guess goes far. A few collinear magnetic orders are tried wherever a moment survives, and the relaxation keeps the starting symmetry unless such an order lowers it. All this is at 0 K, for perfectly ordered crystals, without zero-point energy, spin–orbit coupling, a Hubbard U or long-range dispersion forces.", "caveats": ["Holding 4f in the core can leave false steps in formation energy against La and Lu, which keep it in the valence. We haven't measured them in RPBE. A frozen 4f shell overstates the lanthanides' contraction. In our r²SCAN tests against measured cells, insulators' volumes were typically 2% too large with Pr or Nd and 1 to 2% too small with Dy to Tm, against 0.5% too large with Y, La or Lu.", "Our PAW files hold the 4f electrons of Tb in the core, as those of a trivalent ion, so its 4f moments and levels are left out unless a method treats that shell by name."]}, "notes": ["Tb is calculated as trivalent, with its 4f electrons held in the core, so their moment and levels are left out. Its PAW file is pslibrary's, regenerated by Quantum ESPRESSO 7.5's atomic code with an added f projector that was set by agreement with VASP.", "Holding 4f in the core can leave false steps in formation energy against La and Lu, which keep it in the valence. We haven't measured them in RPBE. A frozen 4f shell overstates the lanthanides' contraction. In our r²SCAN tests against measured cells, insulators' volumes were typically 2% too large with Pr or Nd and 1 to 2% too small with Dy to Tm, against 0.5% too large with Y, La or Lu."], "structure": {"cell": {"a": 13.719, "b": 14.127, "c": 14.48}, "sites": [["Tb", "8b", 0.0978, 0.1704, 0], ["Tb", "8b", 0.1057, 0.1095, 0.4561], ["Tb", "8b", 0.1891, 0.1641, 0.7205], ["Tb", "8b", 0.1912, 0.3894, 0.4932], ["Ga", "8b", 0.0896, 0.3936, 0.2287], ["Sb", "8b", 0.1135, 0.4195, 0.7697], ["S", "4a", 0, 0, 0.0061], ["S", "4a", 0, 0, 0.6373], ["S", "8b", 0.0175, 0.1922, 0.8186], ["S", "8b", 0.0717, 0.2554, 0.5745], ["S", "8b", 0.0829, 0.0925, 0.2628], ["S", "8b", 0.0988, 0.4098, 0.9403], ["S", "8b", 0.1878, 0.2994, 0.134], ["S", "8b", 0.1976, 0.4838, 0.3169], ["S", "8b", 0.2458, 0.2309, 0.3892], ["S", "8b", 0.2447, 0.0582, 0.0718]], "relaxed_in": "RPBE", "starting_structure": "a measured one from the Crystallography Open Database", "before_relaxation": {"space_group": "Aea2", "cell": {"a": 13.53, "b": 13.85, "c": 14.05}, "sites": [["Tb", "8b", 0.1008, 0.1716, 0], ["Tb", "8b", 0.1036, 0.1113, 0.4472], ["Tb", "8b", 0.1824, 0.1658, 0.7167], ["Tb", "8b", 0.1864, 0.3908, 0.4897], ["Ga", "8b", 0.0919, 0.3949, 0.2266], ["Sb", "8b", 0.1129, 0.4203, 0.7594], ["S", "4a", 0, 0, 0.0079], ["S", "4a", 0, 0, 0.6345], ["S", "8b", 0.0088, 0.1957, 0.8211], ["S", "8b", 0.0681, 0.2531, 0.5738], ["S", "8b", 0.0814, 0.0941, 0.2491], ["S", "8b", 0.0994, 0.4105, 0.9327], ["S", "8b", 0.1901, 0.3014, 0.1312], ["S", "8b", 0.1971, 0.4887, 0.3149], ["S", "8b", 0.2458, 0.2342, 0.3837], ["S", "8b", 0.2489, 0.0573, 0.0688]]}}, "values": {"volume_Å3_per_atom": 23.39, "density_g_per_cm3": 5.28, "formation_energy_eV_per_atom": -1.478, "band_gap_eV": 2.29, "least_direct_gap_eV": 2.29, "magnetic_order_without_4f_moments": "none"}, "measured": ["Measured at an unlisted temperature: a = 13.530 Å, b = 13.850 Å and c = 14.050 Å (Chen et al., Journal of the American Chemical Society, 2011; COD 4105842). The relaxed volume is 6.6% larger. In the measured cell, the relaxed fractional coordinates put every atom within 0.16 Å of its measured place."], "notes_on_the_results": {"notes": ["Relaxed Tb₄GaSbS₉: space group Aea2, 60 atoms in the primitive cell, 23.39 Å³ per atom, 5.28 g/cm³", "Neighbours: Tb1 has 7 S (6 at 2.76 to 2.94 and 1 at 3.49 Å) [2 more S at 3.97 to 3.98 Å]. Tb2 has 7 S (6 at 2.72 to 2.83 and 1 at 3.37 Å) [2 more S at 3.81 to 3.83 Å]. Tb3 has 8 S (6 at 2.77 to 2.95 and 2 at 3.34 to 3.68 Å). Tb4 has 7 S at 2.74 to 3.06 Å. Ga has 4 S at 2.31 to 2.35 Å [GaS₄ tetrahedron, angles 105 to 113°]. Sb has 4 S (2 at 2.48, 1 at 2.70 and 1 at 2.83 Å) [SbS₄, all to one side, with angles of 81 to 160°]. S1 has 4 Tb (2 at 2.76 and 2 at 3.06 Å). S2 has 2 Ga at 2.35 Å (111° apart) and 4 Tb (2 at 3.37 and 2 at 3.68 Å). S3 has 1 Ga at 2.31 Å and 2 Tb at 2.78 and 2.87 Å. S4 and S9 have 4 Tb at 2.72 to 2.95 Å. S5 has 2 Sb at 2.48 and 2.70 Å and 2 Tb at 2.83 and 3.34 Å. S6 has 1 Sb at 2.48 Å and 4 Tb (2 at 2.83, 1 at 3.00 and 1 at 3.49 Å). S7 has 1 Ga at 2.34 Å and 3 Tb (1 at 2.84, 1 at 2.92 and 1 at 2.94 Å). S8 has 1 Ga at 2.33 Å, 1 Sb at 2.83 Å and 2 Tb at 2.88 and 2.91 Å. S10 has 4 Tb (1 at 2.74, 1 at 2.75 and 2 at 2.77 Å). The shortest Tb–Sb distance is 3.81 Å, Sb–Sb 3.86 Å, Ga–Ga 3.88 Å and Tb–Ga 3.91 Å.", "Formation energy: −1.478 eV per atom, from hcp Tb (space group P6_3/mmc), α-Ga (space group Cmce), rhombohedral Sb (space group R-3m) and orthorhombic S₈ (space group Fddd).", "Magnetism: no moments survive from a start with parallel spins. Tb's 4f moment is left out, since its 4f electrons are held in the core.", "Band gap (RPBE): 2.29 eV, direct, at the zone-boundary point k = (0, 0, 1). The valence bands are as high at a point near k = (0.33, 0, 0.22), to within 0.01 eV. Here k is in the reciprocal axes of the conventional cell."]}, "run_times": {"this_calculation": ["The learned potential PET-OMat, first guess at the structure, which DFT may not use (60 atoms): 9 s on 4 vCPUs (AMD EPYC).", "Our DFT code, RPBE single point, 2 runs (60 atoms): 48 s (32 k-points) and 55 s (8 k-points, spin-polarised) on 16 vCPUs (AMD EPYC).", "Our DFT code, RPBE relaxation (60 atoms, 8 k-points, 8 steps): 3.3 min on 16 vCPUs (AMD EPYC).", "Our DFT code, RPBE single point with band energies, 3 runs (60 atoms, 8 k-points): from 91 s (bands at 15 k-points) to 2.7 min (bands at 24 k-points) on 16 vCPUs (AMD EPYC), summing to 6.6 min.", "Together these used 3.1 vCPU-hours."]}}